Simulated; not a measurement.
{"formula": "HfTiAg", "space_group": "P4/nmm", "property": "Bader charges", "method": {"name": "r²SCAN, with Bader's analysis of the density", "program": "our DFT code", "known_error": "In our tests on over 100 crystals, our DFT code's and VASP's mean charges of an element differed by 0.01 e in the median, and by about 0.3 e at most, in perchlorates, where our DFT code's match a calculation with all the electrons."}, "notes": ["A Bader charge is not an oxidation state: in a salt it's usually smaller, and in an alloy it also counts how the atoms share the space.", "Our own script averages the atoms' charges, and gives any maximum of the density on a bond between two like atoms of a non-metal or metalloid to those atoms.", "Electrons between the atoms, as in an electride, count as an atom's unless the density has a maximum there.", "The values leave out spin–orbit coupling."], "caution": "The crystal's structure or ground state is in some doubt; see the notes after the results.", "values": {"mean_charges_e": {"Hf": 0.47, "Ti": 0.42, "Ag": -0.89}, "mean_basin_volumes_Å3": {"Hf": 20.1, "Ti": 14.8, "Ag": 21.2}}, "structure": {"origin_choice": 2, "cell": {"a": 3.471, "c": 9.31}, "sites": [["Hf", "2c", 0.25, 0.25, 0.2506], ["Ti", "2c", 0.25, 0.25, 0.9342], ["Ag", "2c", 0.25, 0.25, 0.5806]], "relaxed_in": "r²SCAN", "starting_structure": "a calculated one from the Alexandria database"}, "ground_state": {"method": "r²SCAN", "program": "our DFT code", "energy_above_hull_meV_per_atom": 30, "magnetic_order": "antiferromagnetic", "kind_of_order_is_decided_in_this_method": false}, "notes_on_the_results": {"notes": ["The remaining notes are on the crystal's structure and ground state.", "The magnetic order is undecided, since the lowest states are too close to rank with confidence. Only some starts reach its moments, and DFT often gives such a metal moments that the real one lacks, so this one's may not be real.", "In its magnetic order, a distortion strains the crystal by up to 0.5% and shifts atoms by up to 0.02 Å, which is averaged out in the structure that is given."]}, "run_times": {"this_property": ["Our DFT code, r²SCAN single point with Bader charges (12 atoms, 384 k-points, spin-polarised): 64 s on 16 vCPUs (AMD EPYC)."]}}